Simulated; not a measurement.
{"material": "amorphous Al₀.₆B₀.₄O₁.₀₉N₀.₂₇ on 4H-SiC", "family": "amorphous insulators on GaN and silicon carbide", "design": {"channel": "4H-SiC", "host": "Al", "guest": "B", "share": 0.4, "nitrogen": 0.2}, "what": "one periodic stack of amorphous Al₀.₆B₀.₄O₁.₀₉N₀.₂₇ and 4H-SiC(0001), with two interfaces", "formula": "Al31B21C120H24N16O66Si120", "method": "Quenched from the melt with the learned potential PET-MAD, and partly relaxed in r²SCAN with the channel's inner planes held. The barriers use this stack's line-up, HSE06 edges for the channel, and dielectric-dependent PBE0 edges for the vibrating glass. The channel is two mirrored halves, whose backs are capped with hydrogen and face each other across a gap.", "check_against_measurements": {"summary": "Barriers for holes were compared with 18 photoemission values from three groups, mostly of simple oxides on GaN. A change of insulator within one group's values was 0.63 eV off, against 1.03 eV for predicting no change, but among the metal oxides alone it was hardly better than predicting no change. Barriers for electrons failed the same check (1.6 eV off, no better than no change), and oxynitrides, the interface's own dipole and the other properties are unchecked.", "properties": {"barrier for holes": {"bar": "missed, with an error in a change of 0.63 eV, where 0.5 was allowed and predicting no change gives 1.03", "least_change_taken_as_resolved": "0.65 eV"}}, "failed": {"barrier for electrons": "an error in a change of 1.63 eV, against a bar of 0.50 and 1.60 for predicting no change"}}, "known_limit": "Against 12 measured cases on GaN and SiC, ten of this method's conduction edges were within about 0.8 eV, as often high as low. MgO's was about 3 eV too low, and that of an oxide of Al and Ti 1.5 eV too high. So a change in the barrier for electrons between insulators was no better than predicting none.", "caveats": ["By our own rule, a cell is partly crystallised if its cations' strongest Bragg peak is over half a perfect crystal's. Glassy ones have 0.15 to 0.4 of it, and some lie between.", "The hybrid's gaps of these glasses can miss those of real films by about 2 eV either way. Silica's is 9.9 eV against a measured 8.9 (Afanas'ev and Stesmans, 2000), and MgO's barriers on GaN are 2.3 eV for holes and 0.1 for electrons, against a measured 1.2 and 2.8 (Supardan and colleagues, 2019)."], "against_photoemission": "This very pair wasn't compared. In the check's Al₂O₃ on 4H-SiC, the insulator's conduction edge over the channel's valence edge is 0.82 eV below one group's measured value, and the barrier for holes is 0.71 eV above one group's measured value. Nitrogen moves the valence edge, and this design may miss by another amount.", "quench_ps": 13.8, "partly_crystallised": false, "strongest_bragg_peak_of_the_cations": 0.161, "barriers_ev": {"electrons": 1.724, "holes": 2.154}, "r2scan_gap_at_one_k_point_ev": 1.756, "largest_force_left_ev_angstrom": 0.115, "structure_from_learned_potential": {"lattice_angstrom": [[9.228, 5.328, 0.0], [-9.228, 5.328, 0.0], [0.0, 0.0, 43.914]], "sites_fractional": [["Si", 0.0026, 0.5017, 0.6272], ["Si", 0.1689, 0.8433, 0.6217], ["Si", 0.004, 0.0106, 0.6261], ["Si", 0.1691, 0.3402, 0.6241], ["Si", 0.3369, 0.6748, 0.6217], ["Si", 0.337, 0.1674, 0.6238], ["Si", 0.4987, 0.5052, 0.6249], ["Si", 0.6708, 0.8466, 0.6242], ["Si", 0.4942, 0.9984, 0.6216], ["Si", 0.6599, 0.3351, 0.6248], ["Si", 0.8307, 0.6708, 0.6274], ["Si", 0.8372, 0.1779, 0.6224], ["C", 0.1659, 0.6716, 0.6108], ["C", 0.3333, 0.0049, 0.607], ["C", 0.1707, 0.1722, 0.6109], ["C", 0.3346, 0.5048, 0.6094], ["C", 0.5036, 0.8374, 0.6077], ["C", 0.4983, 0.3383, 0.6099], ["C", 0.6669, 0.6728, 0.6117], ["C", 0.8379, 0.0084, 0.6099], ["C", 0.6644, 0.171, 0.6103], ["C", 0.8325, 0.5027, 0.6132], ["C", 0.9959, 0.8371, 0.6112], ["C", 0.0044, 0.3408, 0.609], ["Si", 0.1659, 0.6669, 0.567], ["Si", 0.3333, 0.001, 0.5654], ["Si", 0.1671, 0.1673, 0.5672], ["Si", 0.3336, 0.5004, 0.5665], ["Si", 0.5009, 0.8338, 0.5657], ["Si", 0.4994, 0.334, 0.5668], ["Si", 0.6668, 0.6678, 0.5675], ["Si", 0.8344, 0.0011, 0.5668], ["Si", 0.6662, 0.1678, 0.5668], ["Si", 0.8333, 0.5006, 0.5681], ["Si", 0.9982, 0.8337, 0.5674], ["Si", 0.0011, 0.335, 0.5666], ["C", 0.1667, 0.5, 0.5525], ["C", 0.3333, 0.8333, 0.5525], ["C", 0.1667, 1.0, 0.5525], ["C", 0.3333, 0.3333, 0.5525], ["C", 0.5, 0.6667, 0.5525], ["C", 0.5, 0.1667, 0.5525], ["C", 0.6667, 0.5, 0.5525], ["C", 0.8333, 0.8333, 0.5525], ["C", 0.6667, 1.0, 0.5525], ["C", 0.8333, 0.3333, 0.5525], ["C", 0.0, 0.6667, 0.5525], ["C", 0.0, 0.1667, 0.5525], ["Si", 0.1667, 0.5, 0.5094], ["Si", 0.3333, 0.8333, 0.5094], ["Si", 0.1667, 1.0, 0.5094], ["Si", 0.3333, 0.3333, 0.5094], ["Si", 0.5, 0.6667, 0.5094], ["Si", 0.5, 0.1667, 0.5094], ["Si", 0.6667, 0.5, 0.5094], ["Si", 0.8333, 0.8333, 0.5094], ["Si", 0.6667, 1.0, 0.5094], ["Si", 0.8333, 0.3333, 0.5094], ["Si", 0.0, 0.6667, 0.5094], ["Si", 0.0, 0.1667, 0.5094], ["C", 0.1667, 0.6667, 0.495], ["C", 0.3333, 0.0, 0.495], ["C", 0.1667, 0.1667, 0.495], ["C", 0.3333, 0.5, 0.495], ["C", 0.5, 0.8333, 0.495], ["C", 0.5, 0.3333, 0.495], ["C", 0.6667, 0.6667, 0.495], ["C", 0.8333, 0.0, 0.495], ["C", 0.6667, 0.1667, 0.495], ["C", 0.8333, 0.5, 0.495], ["C", 0.0, 0.8333, 0.495], ["C", 0.0, 0.3333, 0.495], ["Si", 0.1667, 0.6667, 0.452], ["Si", 0.3333, 0.0, 0.452], ["Si", 0.1667, 0.1667, 0.452], ["Si", 0.3333, 0.5, 0.452], ["Si", 0.5, 0.8333, 0.452], ["Si", 0.5, 0.3333, 0.452], ["Si", 0.6667, 0.6667, 0.452], ["Si", 0.8333, 0.0, 0.452], ["Si", 0.6667, 0.1667, 0.452], ["Si", 0.8333, 0.5, 0.452], ["Si", 0.0, 0.8333, 0.452], ["Si", 0.0, 0.3333, 0.452], ["C", 1.0, 0.5, 0.4378], ["C", 0.1667, 0.8333, 0.4378], ["C", 0.0, 0.0, 0.4378], ["C", 0.1667, 0.3333, 0.4378], ["C", 0.3333, 0.6667, 0.4378], ["C", 0.3333, 0.1667, 0.4378], ["C", 0.5, 0.5, 0.4378], ["C", 0.6667, 0.8333, 0.4378], ["C", 0.5, 1.0, 0.4378], ["C", 0.6667, 0.3333, 0.4378], ["C", 0.8333, 0.6667, 0.4378], ["C", 0.8333, 0.1667, 0.4378], ["Si", 1.0, 0.5, 0.3947], ["Si", 0.1667, 0.8333, 0.3947], ["Si", 0.0, 0.0, 0.3947], ["Si", 0.1667, 0.3333, 0.3947], ["Si", 0.3333, 0.6667, 0.3947], ["Si", 0.3333, 0.1667, 0.3947], ["Si", 0.5, 0.5, 0.3947], ["Si", 0.6667, 0.8333, 0.3947], ["Si", 0.5, 1.0, 0.3947], ["Si", 0.6667, 0.3333, 0.3947], ["Si", 0.8333, 0.6667, 0.3947], ["Si", 0.8333, 0.1667, 0.3947], ["C", 0.1667, 0.6667, 0.3803], ["C", 0.3333, 0.0, 0.3803], ["C", 0.1667, 0.1667, 0.3803], ["C", 0.3333, 0.5, 0.3803], ["C", 0.5, 0.8333, 0.3803], ["C", 0.5, 0.3333, 0.3803], ["C", 0.6667, 0.6667, 0.3803], ["C", 0.8333, 0.0, 0.3803], ["C", 0.6667, 0.1667, 0.3803], ["C", 0.8333, 0.5, 0.3803], ["C", 0.0, 0.8333, 0.3803], ["C", 0.0, 0.3333, 0.3803], ["H", 0.1667, 0.6667, 0.356], ["H", 0.3333, 0.0, 0.356], ["H", 0.1667, 0.1667, 0.356], ["H", 0.3333, 0.5, 0.356], ["H", 0.5, 0.8333, 0.356], ["H", 0.5, 0.3333, 0.356], ["H", 0.6667, 0.6667, 0.356], ["H", 0.8333, 0.0, 0.356], ["H", 0.6667, 0.1667, 0.356], ["H", 0.8333, 0.5, 0.356], ["H", 0.0, 0.8333, 0.356], ["H", 0.0, 0.3333, 0.356], ["Si", 0.0011, 0.5076, 0.0014], ["Si", 0.1664, 0.8321, 0.9999], ["Si", 1.0, 0.0013, 0.0073], ["Si", 0.1667, 0.3413, 0.0006], ["Si", 0.3319, 0.6672, 0.9994], ["Si", 0.3357, 0.1685, 0.9996], ["Si", 0.5, 0.5055, 0.9993], ["Si", 0.6621, 0.8376, 0.0004], ["Si", 0.505, 0.0018, 0.0018], ["Si", 0.6641, 0.3269, 0.9949], ["Si", 0.8224, 0.6687, 0.9995], ["Si", 0.8392, 0.1754, 0.9987], ["C", 0.1678, 0.6693, 0.0152], ["C", 0.3344, 0.0012, 0.0146], ["C", 0.1675, 0.1706, 0.0135], ["C", 0.3339, 0.5017, 0.0147], ["C", 0.497, 0.8334, 0.0155], ["C", 0.5025, 0.3369, 0.0121], ["C", 0.662, 0.6707, 0.0153], ["C", 0.8343, 0.0048, 0.0139], ["C", 0.6714, 0.1702, 0.0139], ["C", 0.8281, 0.5007, 0.012], ["C", 0.9978, 0.8322, 0.0139], ["C", 0.0006, 0.3389, 0.0149], ["Si", 0.1676, 0.6673, 0.0576], ["Si", 0.334, 0.9999, 0.0573], ["Si", 0.1675, 0.1679, 0.0579], ["Si", 0.3339, 0.5008, 0.0573], ["Si", 0.4988, 0.8325, 0.0577], ["Si", 0.5016, 0.3342, 0.0562], ["Si", 0.665, 0.6667, 0.0576], ["Si", 0.8328, 0.0009, 0.0579], ["Si", 0.668, 0.1683, 0.0569], ["Si", 0.831, 0.4991, 0.0562], ["Si", 0.9995, 0.8323, 0.0579], ["Si", 0.9999, 0.3346, 0.0575], ["C", 0.1667, 0.5, 0.0715], ["C", 0.3333, 0.8333, 0.0715], ["C", 0.1667, 1.0, 0.0715], ["C", 0.3333, 0.3333, 0.0715], ["C", 0.5, 0.6667, 0.0715], ["C", 0.5, 0.1667, 0.0715], ["C", 0.6667, 0.5, 0.0715], ["C", 0.8333, 0.8333, 0.0715], ["C", 0.6667, 1.0, 0.0715], ["C", 0.8333, 0.3333, 0.0715], ["C", 0.0, 0.6667, 0.0715], ["C", 0.0, 0.1667, 0.0715], ["Si", 0.1667, 0.5, 0.1147], ["Si", 0.3333, 0.8333, 0.1147], ["Si", 0.1667, 1.0, 0.1147], ["Si", 0.3333, 0.3333, 0.1147], ["Si", 0.5, 0.6667, 0.1147], ["Si", 0.5, 0.1667, 0.1147], ["Si", 0.6667, 0.5, 0.1147], ["Si", 0.8333, 0.8333, 0.1147], ["Si", 0.6667, 1.0, 0.1147], ["Si", 0.8333, 0.3333, 0.1147], ["Si", 0.0, 0.6667, 0.1147], ["Si", 0.0, 0.1667, 0.1147], ["C", 0.1667, 0.6667, 0.129], ["C", 0.3333, 0.0, 0.129], ["C", 0.1667, 0.1667, 0.129], ["C", 0.3333, 0.5, 0.129], ["C", 0.5, 0.8333, 0.129], ["C", 0.5, 0.3333, 0.129], ["C", 0.6667, 0.6667, 0.129], ["C", 0.8333, 0.0, 0.129], ["C", 0.6667, 0.1667, 0.129], ["C", 0.8333, 0.5, 0.129], ["C", 0.0, 0.8333, 0.129], ["C", 0.0, 0.3333, 0.129], ["Si", 0.1667, 0.6667, 0.172], ["Si", 0.3333, 0.0, 0.172], ["Si", 0.1667, 0.1667, 0.172], ["Si", 0.3333, 0.5, 0.172], ["Si", 0.5, 0.8333, 0.172], ["Si", 0.5, 0.3333, 0.172], ["Si", 0.6667, 0.6667, 0.172], ["Si", 0.8333, 0.0, 0.172], ["Si", 0.6667, 0.1667, 0.172], ["Si", 0.8333, 0.5, 0.172], ["Si", 0.0, 0.8333, 0.172], ["Si", 0.0, 0.3333, 0.172], ["C", 1.0, 0.5, 0.1862], ["C", 0.1667, 0.8333, 0.1862], ["C", 0.0, 0.0, 0.1862], ["C", 0.1667, 0.3333, 0.1862], ["C", 0.3333, 0.6667, 0.1862], ["C", 0.3333, 0.1667, 0.1862], ["C", 0.5, 0.5, 0.1862], ["C", 0.6667, 0.8333, 0.1862], ["C", 0.5, 1.0, 0.1862], ["C", 0.6667, 0.3333, 0.1862], ["C", 0.8333, 0.6667, 0.1862], ["C", 0.8333, 0.1667, 0.1862], ["Si", 1.0, 0.5, 0.2293], ["Si", 0.1667, 0.8333, 0.2293], ["Si", 0.0, 0.0, 0.2293], ["Si", 0.1667, 0.3333, 0.2293], ["Si", 0.3333, 0.6667, 0.2293], ["Si", 0.3333, 0.1667, 0.2293], ["Si", 0.5, 0.5, 0.2293], ["Si", 0.6667, 0.8333, 0.2293], ["Si", 0.5, 1.0, 0.2293], ["Si", 0.6667, 0.3333, 0.2293], ["Si", 0.8333, 0.6667, 0.2293], ["Si", 0.8333, 0.1667, 0.2293], ["C", 0.1667, 0.6667, 0.2437], ["C", 0.3333, 0.0, 0.2437], ["C", 0.1667, 0.1667, 0.2437], ["C", 0.3333, 0.5, 0.2437], ["C", 0.5, 0.8333, 0.2437], ["C", 0.5, 0.3333, 0.2437], ["C", 0.6667, 0.6667, 0.2437], ["C", 0.8333, 0.0, 0.2437], ["C", 0.6667, 0.1667, 0.2437], ["C", 0.8333, 0.5, 0.2437], ["C", 0.0, 0.8333, 0.2437], ["C", 0.0, 0.3333, 0.2437], ["H", 0.1667, 0.6667, 0.2681], ["H", 0.3333, 0.0, 0.2681], ["H", 0.1667, 0.1667, 0.2681], ["H", 0.3333, 0.5, 0.2681], ["H", 0.5, 0.8333, 0.2681], ["H", 0.5, 0.3333, 0.2681], ["H", 0.6667, 0.6667, 0.2681], ["H", 0.8333, 0.0, 0.2681], ["H", 0.6667, 0.1667, 0.2681], ["H", 0.8333, 0.5, 0.2681], ["H", 0.0, 0.8333, 0.2681], ["H", 0.0, 0.3333, 0.2681], ["O", 0.3463, 0.6355, 0.7649], ["Al", 0.094, 0.0374, 0.899], ["Al", 0.3709, 0.494, 0.7808], ["O", 0.5572, 0.6229, 0.7906], ["O", 0.4011, 0.0444, 0.9134], ["O", 0.5662, 0.0201, 0.8452], ["O", 0.3525, 0.3535, 0.7569], ["O", 0.4131, 0.6522, 0.8637], ["O", 0.62, 0.4024, 0.7737], ["O", 0.2489, 0.4325, 0.9101], ["O", 0.1091, 0.2221, 0.7723], ["O", 0.3346, 0.1528, 0.9631], ["O", 0.9785, 0.9381, 0.8666], ["B", 0.577, 0.7124, 0.7265], ["O", 0.0505, 0.1917, 0.9119], ["N", 0.8564, 0.2119, 0.7678], ["B", 0.6453, 0.3641, 0.8026], ["N", 0.8296, 0.5564, 0.8765], ["O", 0.607, 0.9669, 0.9174], ["Al", 0.777, 0.0577, 0.6855], ["B", 0.8627, 0.648, 0.9024], ["N", 0.3522, 0.1475, 0.664], ["O", 0.195, 0.8184, 0.7711], ["Al", 0.6699, 0.7058, 0.9417], ["O", 0.829, 0.2831, 0.8494], ["Al", 0.515, 0.808, 0.8911], ["B", 0.8976, 0.2247, 0.734], ["O", 0.4882, 0.5027, 0.6631], ["O", 0.166, 0.3533, 0.9637], ["O", 0.2168, 0.9616, 0.7056], ["O", 0.0126, 0.0295, 0.6631], ["Al", 0.9597, 0.5566, 0.7337], ["O", 0.4659, 0.6988, 0.7057], ["Al", 0.952, 0.124, 0.7958], ["O", 0.0119, 0.7791, 0.8179], ["O", 0.2276, 0.1353, 0.8352], ["Al", 0.5243, 0.7866, 0.7783], ["Al", 0.3448, 0.5265, 0.68], ["O", 0.0098, 0.4872, 0.6638], ["O", 0.2132, 0.4927, 0.709], ["Al", 0.0371, 0.3684, 0.6892], ["O", 0.181, 0.3633, 0.6617], ["O", 0.2965, 0.9482, 0.8259], ["N", 0.9825, 0.5145, 0.7753], ["Al", 0.3591, 0.9675, 0.7631], ["O", 0.6824, 0.8917, 0.8643], ["B", 0.2239, 0.8403, 0.7148], ["O", 0.1785, 0.8775, 0.6581], ["Al", 0.5181, 0.6321, 0.8317], ["O", 0.5035, 0.5288, 0.9615], ["B", 0.1964, 0.2921, 0.9022], ["O", 0.9618, 0.422, 0.9175], ["Al", 0.7946, 0.8152, 0.8706], ["O", 0.3535, 0.1283, 0.7768], ["O", 0.52, 0.6799, 0.9165], ["B", 0.9827, 0.5408, 0.9357], ["N", 0.1684, 0.8338, 0.9615], ["Al", 0.2404, 0.5431, 0.8455], ["O", 0.3569, 0.6804, 0.659], ["Al", 0.3803, 0.8506, 0.8373], ["O", 0.9586, 0.959, 0.8019], ["N", 0.9719, 0.6634, 0.9247], ["Al", 0.3676, 0.5458, 0.9389], ["O", 0.4987, 0.1169, 0.7377], ["B", 0.4869, 0.2571, 0.6783], ["Al", 0.658, 0.5157, 0.6961], ["O", 0.3657, 0.8487, 0.8802], ["O", 0.7869, 0.7272, 0.9062], ["O", 0.6214, 0.3328, 0.6627], ["B", 0.9699, 0.3159, 0.8433], ["B", 0.317, 0.1985, 0.8613], ["O", 0.6737, 0.8806, 0.6617], ["Al", 0.6045, 0.1543, 0.9283], ["O", 0.6884, 0.6505, 0.8485], ["O", 0.6325, 0.8252, 0.7465], ["N", 0.8105, 0.6663, 0.6677], ["O", 0.5069, 0.3218, 0.7066], ["Al", 0.0372, 0.0592, 0.7037], ["O", 0.1989, 0.9358, 0.8804], ["Al", 0.2911, 0.6635, 0.7283], ["B", 0.8749, 0.7736, 0.688], ["B", 0.9332, 0.3771, 0.7622], ["O", 0.8603, 0.1904, 0.9616], ["O", 0.7985, 0.6842, 0.9639], ["O", 0.5272, 0.8075, 0.8204], ["B", 0.6493, 0.9517, 0.8363], ["O", 0.0634, 0.4382, 0.8605], ["B", 0.0548, 0.8073, 0.9398], ["Al", 0.676, 0.1084, 0.7867], ["O", 0.8504, 0.1975, 0.659], ["Al", 0.8674, 0.4034, 0.8823], ["O", 0.9241, 0.8649, 0.7096], ["O", 0.4646, 0.9667, 0.6571], ["Al", 0.4994, 0.853, 0.6805], ["N", 0.6187, 0.0143, 0.7052], ["O", 0.0456, 0.9251, 0.9305], ["O", 0.6822, 0.255, 0.8937], ["Al", 0.3351, 0.9965, 0.9514], ["O", 0.3269, 0.6537, 0.9626], ["N", 0.9345, 0.3723, 0.7273], ["B", 0.9362, 0.8245, 0.797], ["O", 0.5997, 0.2106, 0.8053], ["O", 0.0128, 0.5174, 0.9643], ["O", 0.4504, 0.2085, 0.8539], ["Al", 0.6321, 0.2217, 0.8524], ["Al", 0.0976, 0.6838, 0.7972], ["O", 0.3324, 0.4814, 0.8206], ["O", 0.2229, 0.6792, 0.8253], ["Al", 0.4613, 0.2637, 0.7471], ["Al", 0.3768, 0.1298, 0.8157], ["O", 0.797, 0.5444, 0.7253], ["B", 0.5072, 0.0109, 0.7202], ["O", 0.6573, 0.2984, 0.9579], ["N", 0.6853, 0.4247, 0.8314], ["N", 0.6569, 0.8547, 0.962], ["B", 0.5904, 0.9296, 0.9484], ["O", 0.5068, 0.9507, 0.7792], ["O", 0.8555, 0.7265, 0.7762], ["N", 0.6011, 0.5974, 0.7259], ["O", 0.1929, 0.1655, 0.7255], ["N", 0.5113, 0.9981, 0.9625], ["Al", 0.7082, 0.593, 0.7575], ["Al", 0.1216, 0.9347, 0.8421], ["B", 0.2555, 0.9995, 0.6753], ["B", 0.3233, 0.9443, 0.8909], ["N", 0.9366, 0.1545, 0.7109], ["O", 0.123, 0.6934, 0.7167], ["O", 0.0176, 0.2492, 0.826], ["N", 0.3657, 0.8669, 0.7225], ["B", 0.2052, 0.2384, 0.7514], ["Al", 0.0141, 0.2982, 0.939], ["O", 0.7514, 0.0308, 0.8129], ["B", 0.7346, 0.5432, 0.8513], ["N", 0.2585, 0.2172, 0.8882]]}, "structure_after_r2scan": {"lattice_angstrom": [[9.228, 5.328, 0.0], [-9.228, 5.328, 0.0], [0.0, 0.0, 43.914]], "sites_fractional": [["Si", 0.0021, 0.4965, 0.6271], ["Si", 0.1681, 0.8384, 0.6217], ["Si", 0.0032, 0.005, 0.6259], ["Si", 0.1681, 0.3349, 0.6234], ["Si", 0.3365, 0.6696, 0.6218], ["Si", 0.3369, 0.1625, 0.6237], ["Si", 0.4973, 0.4994, 0.6244], ["Si", 0.6706, 0.8404, 0.6234], ["Si", 0.4936, 0.9922, 0.6225], ["Si", 0.661, 0.3322, 0.6245], ["Si", 0.831, 0.6657, 0.6268], ["Si", 0.8369, 0.1728, 0.6226], ["C", 0.1658, 0.6674, 0.6108], ["C", 0.3338, 0.0001, 0.6072], ["C", 0.1703, 0.1675, 0.6108], ["C", 0.3335, 0.5004, 0.6089], ["C", 0.5031, 0.8329, 0.6077], ["C", 0.4985, 0.3339, 0.6096], ["C", 0.6664, 0.6678, 0.6114], ["C", 0.8375, 0.0042, 0.6097], ["C", 0.6638, 0.1664, 0.6108], ["C", 0.833, 0.4989, 0.6126], ["C", 0.9961, 0.8331, 0.6109], ["C", 0.0029, 0.3358, 0.6088], ["Si", 0.1659, 0.6662, 0.5671], ["Si", 0.3335, 0.0003, 0.5656], ["Si", 0.1672, 0.1664, 0.5672], ["Si", 0.3335, 0.4998, 0.5664], ["Si", 0.5007, 0.8332, 0.5659], ["Si", 0.4993, 0.3332, 0.5667], ["Si", 0.6665, 0.6668, 0.5674], ["Si", 0.8345, 0.0006, 0.5668], ["Si", 0.6658, 0.1667, 0.5671], ["Si", 0.8334, 0.4997, 0.568], ["Si", 0.9982, 0.833, 0.5674], ["Si", 0.0008, 0.3341, 0.5665], ["C", 0.1667, 0.5, 0.5525], ["C", 0.3333, 0.8333, 0.5525], ["C", 0.1667, 1.0, 0.5525], ["C", 0.3333, 0.3333, 0.5525], ["C", 0.5, 0.6667, 0.5525], ["C", 0.5, 0.1667, 0.5525], ["C", 0.6667, 0.5, 0.5525], ["C", 0.8333, 0.8333, 0.5525], ["C", 0.6667, 1.0, 0.5525], ["C", 0.8333, 0.3333, 0.5525], ["C", 0.0, 0.6667, 0.5525], ["C", 0.0, 0.1667, 0.5525], ["Si", 0.1667, 0.5, 0.5094], ["Si", 0.3333, 0.8333, 0.5094], ["Si", 0.1667, 1.0, 0.5094], ["Si", 0.3333, 0.3333, 0.5094], ["Si", 0.5, 0.6667, 0.5094], ["Si", 0.5, 0.1667, 0.5094], ["Si", 0.6667, 0.5, 0.5094], ["Si", 0.8333, 0.8333, 0.5094], ["Si", 0.6667, 1.0, 0.5094], ["Si", 0.8333, 0.3333, 0.5094], ["Si", 0.0, 0.6667, 0.5094], ["Si", 0.0, 0.1667, 0.5094], ["C", 0.1667, 0.6667, 0.495], ["C", 0.3333, 0.0, 0.495], ["C", 0.1667, 0.1667, 0.495], ["C", 0.3333, 0.5, 0.495], ["C", 0.5, 0.8333, 0.495], ["C", 0.5, 0.3333, 0.495], ["C", 0.6667, 0.6667, 0.495], ["C", 0.8333, 0.0, 0.495], ["C", 0.6667, 0.1667, 0.495], ["C", 0.8333, 0.5, 0.495], ["C", 0.0, 0.8333, 0.495], ["C", 0.0, 0.3333, 0.495], ["Si", 0.1667, 0.6667, 0.452], ["Si", 0.3333, 0.0, 0.452], ["Si", 0.1667, 0.1667, 0.452], ["Si", 0.3333, 0.5, 0.452], ["Si", 0.5, 0.8333, 0.452], ["Si", 0.5, 0.3333, 0.452], ["Si", 0.6667, 0.6667, 0.452], ["Si", 0.8333, 0.0, 0.452], ["Si", 0.6667, 0.1667, 0.452], ["Si", 0.8333, 0.5, 0.452], ["Si", 0.0, 0.8333, 0.452], ["Si", 0.0, 0.3333, 0.452], ["C", 1.0, 0.5, 0.4378], ["C", 0.1667, 0.8333, 0.4378], ["C", 0.0, 0.0, 0.4378], ["C", 0.1667, 0.3333, 0.4378], ["C", 0.3333, 0.6667, 0.4378], ["C", 0.3333, 0.1667, 0.4378], ["C", 0.5, 0.5, 0.4378], ["C", 0.6667, 0.8333, 0.4378], ["C", 0.5, 1.0, 0.4378], ["C", 0.6667, 0.3333, 0.4378], ["C", 0.8333, 0.6667, 0.4378], ["C", 0.8333, 0.1667, 0.4378], ["Si", 1.0, 0.5, 0.3947], ["Si", 0.1667, 0.8333, 0.3947], ["Si", 0.0, 0.0, 0.3947], ["Si", 0.1667, 0.3333, 0.3947], ["Si", 0.3333, 0.6667, 0.3947], ["Si", 0.3333, 0.1667, 0.3947], ["Si", 0.5, 0.5, 0.3947], ["Si", 0.6667, 0.8333, 0.3947], ["Si", 0.5, 1.0, 0.3947], ["Si", 0.6667, 0.3333, 0.3947], ["Si", 0.8333, 0.6667, 0.3947], ["Si", 0.8333, 0.1667, 0.3947], ["C", 0.1667, 0.6667, 0.3803], ["C", 0.3333, 0.0, 0.3803], ["C", 0.1667, 0.1667, 0.3803], ["C", 0.3333, 0.5, 0.3803], ["C", 0.5, 0.8333, 0.3803], ["C", 0.5, 0.3333, 0.3803], ["C", 0.6667, 0.6667, 0.3803], ["C", 0.8333, 0.0, 0.3803], ["C", 0.6667, 0.1667, 0.3803], ["C", 0.8333, 0.5, 0.3803], ["C", 0.0, 0.8333, 0.3803], ["C", 0.0, 0.3333, 0.3803], ["H", 0.1667, 0.6667, 0.356], ["H", 0.3333, 0.0, 0.356], ["H", 0.1667, 0.1667, 0.356], ["H", 0.3333, 0.5, 0.356], ["H", 0.5, 0.8333, 0.356], ["H", 0.5, 0.3333, 0.356], ["H", 0.6667, 0.6667, 0.356], ["H", 0.8333, 0.0, 0.356], ["H", 0.6667, 0.1667, 0.356], ["H", 0.8333, 0.5, 0.356], ["H", 0.0, 0.8333, 0.356], ["H", 0.0, 0.3333, 0.356], ["Si", 0.0008, 0.5034, 0.0014], ["Si", 0.1653, 0.8279, 0.9997], ["Si", 0.9995, 0.9979, 0.007], ["Si", 0.1665, 0.3377, 0.0004], ["Si", 0.3314, 0.663, 0.999], ["Si", 0.335, 0.165, 0.9993], ["Si", 0.4999, 0.5012, 0.9995], ["Si", 0.6621, 0.8337, 0.0004], ["Si", 0.5049, 0.9981, 0.0016], ["Si", 0.6642, 0.3232, 0.9948], ["Si", 0.8227, 0.6651, 0.9996], ["Si", 0.8393, 0.1709, 0.9988], ["C", 0.1674, 0.6658, 0.0151], ["C", 0.3339, 0.9979, 0.0143], ["C", 0.1672, 0.1675, 0.0134], ["C", 0.3337, 0.4984, 0.0146], ["C", 0.4965, 0.8298, 0.0153], ["C", 0.5021, 0.3332, 0.0121], ["C", 0.6621, 0.6671, 0.0153], ["C", 0.834, 0.001, 0.0141], ["C", 0.6711, 0.1666, 0.0139], ["C", 0.8284, 0.4976, 0.012], ["C", 0.9976, 0.8295, 0.014], ["C", 0.0005, 0.3356, 0.0149], ["Si", 0.1678, 0.6668, 0.0574], ["Si", 0.3339, 0.9992, 0.0571], ["Si", 0.1673, 0.1673, 0.0577], ["Si", 0.3336, 0.5003, 0.0572], ["Si", 0.4985, 0.8317, 0.0575], ["Si", 0.5014, 0.3335, 0.0561], ["Si", 0.6649, 0.6661, 0.0575], ["Si", 0.8328, 0.0002, 0.0579], ["Si", 0.6681, 0.1677, 0.0568], ["Si", 0.8309, 0.4984, 0.0561], ["Si", 0.9994, 0.8319, 0.0578], ["Si", 0.9999, 0.334, 0.0574], ["C", 0.1667, 0.5, 0.0715], ["C", 0.3333, 0.8333, 0.0715], ["C", 0.1667, 1.0, 0.0715], ["C", 0.3333, 0.3333, 0.0715], ["C", 0.5, 0.6667, 0.0715], ["C", 0.5, 0.1667, 0.0715], ["C", 0.6667, 0.5, 0.0715], ["C", 0.8333, 0.8333, 0.0715], ["C", 0.6667, 1.0, 0.0715], ["C", 0.8333, 0.3333, 0.0715], ["C", 0.0, 0.6667, 0.0715], ["C", 0.0, 0.1667, 0.0715], ["Si", 0.1667, 0.5, 0.1147], ["Si", 0.3333, 0.8333, 0.1147], ["Si", 0.1667, 1.0, 0.1147], ["Si", 0.3333, 0.3333, 0.1147], ["Si", 0.5, 0.6667, 0.1147], ["Si", 0.5, 0.1667, 0.1147], ["Si", 0.6667, 0.5, 0.1147], ["Si", 0.8333, 0.8333, 0.1147], ["Si", 0.6667, 1.0, 0.1147], ["Si", 0.8333, 0.3333, 0.1147], ["Si", 0.0, 0.6667, 0.1147], ["Si", 0.0, 0.1667, 0.1147], ["C", 0.1667, 0.6667, 0.129], ["C", 0.3333, 0.0, 0.129], ["C", 0.1667, 0.1667, 0.129], ["C", 0.3333, 0.5, 0.129], ["C", 0.5, 0.8333, 0.129], ["C", 0.5, 0.3333, 0.129], ["C", 0.6667, 0.6667, 0.129], ["C", 0.8333, 0.0, 0.129], ["C", 0.6667, 0.1667, 0.129], ["C", 0.8333, 0.5, 0.129], ["C", 0.0, 0.8333, 0.129], ["C", 0.0, 0.3333, 0.129], ["Si", 0.1667, 0.6667, 0.172], ["Si", 0.3333, 0.0, 0.172], ["Si", 0.1667, 0.1667, 0.172], ["Si", 0.3333, 0.5, 0.172], ["Si", 0.5, 0.8333, 0.172], ["Si", 0.5, 0.3333, 0.172], ["Si", 0.6667, 0.6667, 0.172], ["Si", 0.8333, 0.0, 0.172], ["Si", 0.6667, 0.1667, 0.172], ["Si", 0.8333, 0.5, 0.172], ["Si", 0.0, 0.8333, 0.172], ["Si", 0.0, 0.3333, 0.172], ["C", 1.0, 0.5, 0.1862], ["C", 0.1667, 0.8333, 0.1862], ["C", 0.0, 0.0, 0.1862], ["C", 0.1667, 0.3333, 0.1862], ["C", 0.3333, 0.6667, 0.1862], ["C", 0.3333, 0.1667, 0.1862], ["C", 0.5, 0.5, 0.1862], ["C", 0.6667, 0.8333, 0.1862], ["C", 0.5, 1.0, 0.1862], ["C", 0.6667, 0.3333, 0.1862], ["C", 0.8333, 0.6667, 0.1862], ["C", 0.8333, 0.1667, 0.1862], ["Si", 1.0, 0.5, 0.2293], ["Si", 0.1667, 0.8333, 0.2293], ["Si", 0.0, 0.0, 0.2293], ["Si", 0.1667, 0.3333, 0.2293], ["Si", 0.3333, 0.6667, 0.2293], ["Si", 0.3333, 0.1667, 0.2293], ["Si", 0.5, 0.5, 0.2293], ["Si", 0.6667, 0.8333, 0.2293], ["Si", 0.5, 1.0, 0.2293], ["Si", 0.6667, 0.3333, 0.2293], ["Si", 0.8333, 0.6667, 0.2293], ["Si", 0.8333, 0.1667, 0.2293], ["C", 0.1667, 0.6667, 0.2437], ["C", 0.3333, 0.0, 0.2437], ["C", 0.1667, 0.1667, 0.2437], ["C", 0.3333, 0.5, 0.2437], ["C", 0.5, 0.8333, 0.2437], ["C", 0.5, 0.3333, 0.2437], ["C", 0.6667, 0.6667, 0.2437], ["C", 0.8333, 0.0, 0.2437], ["C", 0.6667, 0.1667, 0.2437], ["C", 0.8333, 0.5, 0.2437], ["C", 0.0, 0.8333, 0.2437], ["C", 0.0, 0.3333, 0.2437], ["H", 0.1667, 0.6667, 0.2681], ["H", 0.3333, 0.0, 0.2681], ["H", 0.1667, 0.1667, 0.2681], ["H", 0.3333, 0.5, 0.2681], ["H", 0.5, 0.8333, 0.2681], ["H", 0.5, 0.3333, 0.2681], ["H", 0.6667, 0.6667, 0.2681], ["H", 0.8333, 0.0, 0.2681], ["H", 0.6667, 0.1667, 0.2681], ["H", 0.8333, 0.5, 0.2681], ["H", 0.0, 0.8333, 0.2681], ["H", 0.0, 0.3333, 0.2681], ["O", 0.3374, 0.607, 0.7656], ["Al", 0.0906, 0.0216, 0.8975], ["Al", 0.3445, 0.4528, 0.7827], ["O", 0.5396, 0.5895, 0.7911], ["O", 0.4013, 0.0362, 0.9131], ["O", 0.568, 0.999, 0.8461], ["O", 0.3706, 0.3373, 0.7556], ["O", 0.4117, 0.6456, 0.8635], ["O", 0.6331, 0.3845, 0.7732], ["O", 0.2589, 0.4201, 0.9093], ["O", 0.1467, 0.2586, 0.7743], ["O", 0.334, 0.1475, 0.9629], ["O", 0.9772, 0.9177, 0.865], ["B", 0.5783, 0.6888, 0.7261], ["O", 0.054, 0.1803, 0.9118], ["N", 0.8647, 0.1937, 0.7675], ["B", 0.6537, 0.3449, 0.8025], ["N", 0.8335, 0.5427, 0.876], ["O", 0.6088, 0.9604, 0.9174], ["Al", 0.783, 0.0442, 0.6847], ["B", 0.862, 0.6322, 0.9022], ["N", 0.3557, 0.1404, 0.6637], ["O", 0.201, 0.7989, 0.7707], ["Al", 0.6696, 0.6969, 0.9416], ["O", 0.8297, 0.2617, 0.85], ["Al", 0.5194, 0.7999, 0.8913], ["B", 0.9028, 0.2094, 0.7334], ["O", 0.4832, 0.4893, 0.6622], ["O", 0.1672, 0.3485, 0.9633], ["O", 0.2345, 0.9539, 0.7056], ["O", 0.0094, 0.0194, 0.663], ["Al", 0.9688, 0.5423, 0.7331], ["O", 0.4666, 0.679, 0.7055], ["Al", 0.9707, 0.1238, 0.7946], ["O", 0.0166, 0.7731, 0.8154], ["O", 0.2298, 0.112, 0.8341], ["Al", 0.5198, 0.7528, 0.7789], ["Al", 0.3439, 0.5144, 0.6797], ["O", 0.0081, 0.4776, 0.6635], ["O", 0.2112, 0.4771, 0.7085], ["Al", 0.0349, 0.3541, 0.6879], ["O", 0.1789, 0.3541, 0.6609], ["O", 0.3009, 0.9243, 0.8264], ["N", 0.9862, 0.4978, 0.7747], ["Al", 0.3672, 0.9462, 0.7637], ["O", 0.6857, 0.8747, 0.8649], ["B", 0.2341, 0.8282, 0.7148], ["O", 0.1774, 0.8715, 0.658], ["Al", 0.5126, 0.608, 0.8316], ["O", 0.5039, 0.522, 0.9617], ["B", 0.201, 0.2785, 0.9017], ["O", 0.9633, 0.4098, 0.9179], ["Al", 0.793, 0.7931, 0.8699], ["O", 0.3608, 0.1074, 0.777], ["O", 0.5205, 0.6709, 0.9166], ["B", 0.9832, 0.5294, 0.9358], ["N", 0.1673, 0.8289, 0.9612], ["Al", 0.2377, 0.523, 0.8473], ["O", 0.3579, 0.6708, 0.659], ["Al", 0.3819, 0.8235, 0.8385], ["O", 0.9744, 0.9585, 0.7942], ["N", 0.9714, 0.6508, 0.9247], ["Al", 0.3673, 0.5362, 0.9389], ["O", 0.5148, 0.1004, 0.7393], ["B", 0.4888, 0.2467, 0.6785], ["Al", 0.6671, 0.4974, 0.6946], ["O", 0.366, 0.8354, 0.8816], ["O", 0.7826, 0.7078, 0.9059], ["O", 0.6252, 0.3329, 0.6628], ["B", 0.9704, 0.2957, 0.8444], ["B", 0.3176, 0.1794, 0.8602], ["O", 0.6752, 0.8701, 0.661], ["Al", 0.605, 0.1463, 0.9283], ["O", 0.6846, 0.6282, 0.8481], ["O", 0.6289, 0.7959, 0.7472], ["N", 0.8131, 0.6545, 0.6668], ["O", 0.5119, 0.3001, 0.7074], ["Al", 0.0387, 0.0432, 0.704], ["O", 0.1982, 0.9199, 0.8805], ["Al", 0.2947, 0.6453, 0.7289], ["B", 0.8822, 0.7577, 0.6877], ["B", 0.9343, 0.3599, 0.7618], ["O", 0.8615, 0.1806, 0.9618], ["O", 0.8004, 0.6799, 0.964], ["O", 0.5329, 0.7879, 0.8205], ["B", 0.6538, 0.9337, 0.8365], ["O", 0.0605, 0.4183, 0.8622], ["B", 0.0522, 0.7962, 0.9393], ["Al", 0.681, 0.0839, 0.7868], ["O", 0.8522, 0.1892, 0.6594], ["Al", 0.8706, 0.3887, 0.8821], ["O", 0.9367, 0.8491, 0.7092], ["O", 0.4643, 0.955, 0.658], ["Al", 0.5023, 0.8388, 0.6808], ["N", 0.6264, 0.9958, 0.7054], ["O", 0.0412, 0.9121, 0.9293], ["O", 0.6849, 0.2422, 0.8937], ["Al", 0.3344, 0.9917, 0.951], ["O", 0.3273, 0.6466, 0.9623], ["N", 0.9336, 0.3543, 0.7269], ["B", 0.9444, 0.819, 0.7932], ["O", 0.6074, 0.1903, 0.8054], ["O", 0.0137, 0.5107, 0.9645], ["O", 0.452, 0.1889, 0.8537], ["Al", 0.6346, 0.2008, 0.8524], ["Al", 0.1006, 0.6667, 0.7968], ["O", 0.326, 0.4551, 0.8237], ["O", 0.218, 0.6558, 0.8261], ["Al", 0.4762, 0.2455, 0.7481], ["Al", 0.3823, 0.1054, 0.8159], ["O", 0.8066, 0.5285, 0.7238], ["B", 0.5182, 0.9941, 0.7212], ["O", 0.6576, 0.2917, 0.958], ["N", 0.69, 0.4054, 0.8313], ["N", 0.6564, 0.8476, 0.9619], ["B", 0.5902, 0.9224, 0.9483], ["O", 0.5117, 0.9259, 0.7793], ["O", 0.8545, 0.712, 0.7747], ["N", 0.6096, 0.5796, 0.7238], ["O", 0.182, 0.1396, 0.7291], ["N", 0.5105, 0.9917, 0.9622], ["Al", 0.7153, 0.5723, 0.7554], ["Al", 0.1264, 0.9138, 0.842], ["B", 0.2636, 0.9914, 0.6752], ["B", 0.324, 0.9318, 0.8912], ["N", 0.9415, 0.141, 0.7102], ["O", 0.13, 0.6821, 0.7161], ["O", 0.023, 0.2338, 0.8269], ["N", 0.3736, 0.8508, 0.723], ["B", 0.222, 0.2343, 0.7519], ["Al", 0.014, 0.2841, 0.9387], ["O", 0.7577, 0.0135, 0.8137], ["B", 0.7358, 0.5243, 0.8509], ["N", 0.2561, 0.2001, 0.8865]]}, "definitions": "The barrier for holes is the channel's valence edge less the insulator's, and that for electrons is the insulator's conduction edge less the channel's. By our own rule, the glass's valence edge passes over one filled level for every 20 anions, which in oxides usually puts it 0.2 to 0.7 eV under the highest, and with nitrogen can put it further. Its conduction edge passes over up to as many empty levels that are spread over fewer than ten atoms.", "run_times": ["r²SCAN and HSE06 on the channel's crystal (8 atoms): 8 s on 16 vCPUs (Intel Xeon).", "melt, quench and vibrations of the glass with PET-MAD, 6 runs (130 atoms): 1,960 to 3,435 s each on 4 vCPUs (AMD EPYC).", "r²SCAN relaxation of the glass in the DFT code, 6 runs (130 atoms): 309 to 910 s each on 16 vCPUs (Intel Xeon).", "levels of the glass in the DFT code, once with HSE06 and twice with dielectric-dependent PBE0, 6 runs (130 atoms): 255 to 357 s each on 16 vCPUs (Intel Xeon).", "melt and quench of the insulator on the channel with PET-MAD, 10 runs (302 atoms): 657 to 2,088 s each on 16 vCPUs (AMD EPYC, Intel Xeon).", "r²SCAN relaxation of the stack in the DFT code, 10 runs (398 atoms): 173 to 529 s each on 16 vCPUs (Intel Xeon)."]}